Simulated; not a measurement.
{"formula": "C10H10Cl2N6O", "space_group": "P-1", "property": "Bader charges", "method": {"name": "r²SCAN+rVV10, with Bader's analysis of the density", "program": "our DFT code", "known_error": "In our tests on over 100 crystals, our DFT code's and VASP's mean charges of an element differed by 0.01 e in the median, and by about 0.3 e at most, in perchlorates, where our DFT code's match a calculation with all the electrons."}, "notes": ["Sites are numbered by element in the order of the structure's list, and are given only where an element's atoms differ by 0.05 e or more.", "A Bader charge is not an oxidation state: in a salt it's usually smaller, and in an alloy it also counts how the atoms share the space.", "Our own script averages the atoms' charges, and gives any maximum of the density on a bond between two like atoms of a non-metal or metalloid to those atoms.", "The remaining notes are on the crystal's structure and ground state.", "In a crystal of molecules, the gap in r²SCAN+rVV10 was typically 35 to 45% narrower than by G₀W₀ in our tests."], "values": {"mean_charges_e": {"C": 0.31, "H": 0.24, "O": -1.26, "N": -0.62, "Cl": -0.24}, "charges_of_unlike_sites_e": {"C1": 0.47, "C2": 0.43, "C3": 1.54, "C4": 0.03, "C5": 0.05, "C6": 0.41, "C7": 0.03, "C8": 0.01, "C9": 0.08, "C10": 0.03, "H1": 0.1, "H2": 0.51, "H3": 0.44, "H4": 0.42, "H5": 0.1, "H6": 0.08, "H7": 0.06, "H8": 0.05, "H9": 0.51, "H10": 0.08, "N1": -0.51, "N2": -0.79, "N3": -0.11, "N4": -0.6, "N5": -0.95, "N6": -0.74}, "mean_basin_volumes_Å3": {"C": 9.0, "H": 5.1, "O": 16.9, "N": 13.0, "Cl": 29.5}}, "structure": {"cell": {"a": 7.295, "b": 7.397, "c": 12.006, "alpha": 95.37, "beta": 92.89, "gamma": 112.03}, "sites": [["C", "2i", 0.0818, 0.0453, 0.3699], ["C", "2i", 0.092, 0.1152, 0.6645], ["C", "2i", 0.1004, 0.2479, 0.4029], ["C", "2i", 0.0951, 0.3311, 0.9236], ["C", "2i", 0.152, 0.3658, 0.038], ["C", "2i", 0.1916, 0.4734, 0.8552], ["C", "2i", 0.3008, 0.5393, 0.0873], ["C", "2i", 0.3044, 0.1469, 0.6732], ["C", "2i", 0.3456, 0.6464, 0.9039], ["C", "2i", 0.3975, 0.6803, 0.0188], ["H", "2i", -0.0267, 0.1971, 0.8889], ["H", "2i", 0.1105, 0.552, 0.7021], ["H", "2i", 0.2115, 0.5767, 0.5272], ["H", "2i", 0.3042, 0.6449, 0.4122], ["H", "2i", 0.3364, 0.0599, 0.6042], ["H", "2i", 0.34, 0.5637, 0.177], ["H", "2i", 0.3458, 0.0998, 0.751], ["H", "2i", 0.3934, 0.3027, 0.6729], ["H", "2i", 0.4037, 0.3378, 0.4488], ["H", "2i", 0.5165, 0.8164, 0.0539], ["O", "2i", 0.0475, 0.707, 0.6032], ["N", "2i", 0.0255, 0.2599, 0.6925], ["N", "2i", 0.1436, 0.4463, 0.7383], ["N", "2i", 0.1764, 0.8059, 0.3225], ["N", "2i", 0.2393, 0.9897, 0.3627], ["N", "2i", 0.2837, 0.3769, 0.4381], ["N", "2i", 0.321, 0.5736, 0.4785], ["Cl", "2i", 0.0272, 0.1891, 0.1224], ["Cl", "2i", 0.475, 0.8153, 0.8176]], "relaxed_in": "r²SCAN+rVV10", "starting_structure": "a measured one from the Crystallography Open Database"}, "ground_state": {"method": "r²SCAN+rVV10", "program": "our DFT code", "energy_above_hull_meV_per_atom": 357, "magnetic_order": "none"}, "run_times": {"this_property": ["Our DFT code, r²SCAN+rVV10 single point with Bader charges (58 atoms, 75 k-points): 21 s on 16 vCPUs (AMD EPYC)."]}}